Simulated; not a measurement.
{"formula": "GdErCl6", "space_group": "C2", "property": "magnetic ground state among collinear orders", "method": {"name": "r²SCAN+rVV10", "program": "our DFT code", "known_error": "On compounds whose moments are Gd's in our tests, it told rightly whether a magnet has a net moment or is an antiferromagnet in 74 of 88, and gave a net moment to 14 of the 68 antiferromagnets. Its competing phases and elements may have used any of our builds. Put on one zero, their energies agreed within 0.13 meV per atom in nine of ten, but about one magnetic run in fifty ended in another state."}, "notes": ["The moments are spins alone, and a site's is that within a sphere whose radius is about 0.4 of its atom's shortest bond.", "Er is calculated as trivalent, with its 4f electrons held in the core, so their moment and levels are left out. Its PAW file is pslibrary's, regenerated with an added f projector that was set by agreement with VASP.", "The gap in r²SCAN+rVV10 is usually too narrow, but the 4f levels that are left out, above all Pr's and Tb's, can really lie inside a wide gap, and make the real one narrower still."], "caution": "Some of these results are doubtful; see the notes after them.", "structure": {"cell": {"a": 6.859, "b": 11.832, "c": 6.32, "beta": 111.08}, "sites": [["Gd", "2a", 0, 0, 0], ["Er", "2a", 0, 0.6673, 0], ["Cl", "4c", 0.2201, 0.8301, 0.2533], ["Cl", "4c", 0.2358, 0.6578, 0.7557], ["Cl", "4c", 0.2456, 0.0136, 0.7538]], "relaxed_in": "r²SCAN+rVV10", "starting_structure": "a calculated one from the Open Quantum Materials Database"}, "values": {"magnetic_order_without_the_4f_moments_of_Er": "ferromagnetic", "kind_of_order_is_decided_in_this_method": false, "net_moment_without_the_4f_moments_of_Er_μB_per_formula_unit": 7.0, "magnetisation_without_the_4f_moments_of_Er_T": 0.34, "site_moments_without_the_4f_moments_of_Er_μB": {"Gd": 6.95}}, "ground_state": {"method": "r²SCAN+rVV10", "program": "our DFT code", "energy_above_hull_meV_per_atom": 39}, "notes_on_the_results": {"notes": ["The magnetic order is undecided, since the lowest states are too close to rank with confidence. One of them has opposed spins and no net moment, and the values are for another.", "This is the lowest state found from six collinear starts. With the full k-points, and relaxed only where that promised a gain, the best other state, in which the share of Gd–Gd pairs that are opposed is all at 6.32 Å and all at 6.84 Å, lies within 0.1 meV per Gd of it. The gap depends on the order: in r²SCAN+rVV10 and on the same k-points, another state, with opposed spins and no net moment, has a gap that is 0.06 eV wider."]}}